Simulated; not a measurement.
{"material": "amorphous Mg₀.₇Ta₀.₃O₁.₄₅ on monolayer MoS₂", "family": "amorphous insulators on monolayer channels", "design": {"channel": "MoS2", "host": "Mg", "guest": "Ta", "share": 0.3, "nitrogen": 0}, "what": "one cell of amorphous Mg₀.₇Ta₀.₃O₁.₄₅", "formula": "Mg33Ta14O68", "method": "Quenched from the melt with the learned potential PET-MAD, which also gave the vibrations, and relaxed with its cell in r²SCAN (our DFT code). The gap with vibrations is from one snapshot, so its difference from the gap at rest is noisy. A gap is at Γ. It passes over one filled level for every 20 anions, and up to as many empty ones that are spread over fewer than ten atoms. The optical permittivity is from r²SCAN in VASP.", "check_against_measurements": {"summary": "This method failed its check, against 20 barriers for holes by photoemission on MoS₂ and WS₂ of one or more layers. A change of insulator was 1.31 eV off (root mean square), where 0.5 was allowed and predicting no change gives 1.28. The values were 1.0 eV off, and the worst, one each of TiO₂ and ZnO, 2.5 eV. Three changes of channel on silica were 0.95 eV off, against 0.57. Six conduction edges by internal photoemission were from 0.4 eV too low to 1.4 eV too high. These figures are from before hydrogen was tethered to the anions in the melt. The channel's gap, which the barrier for electrons subtracts, is unchecked, as are the density, the permittivity and the bonds.", "properties": {}}, "caveats": ["By our own rule, a cell is partly crystallised if its cations' strongest Bragg peak is over half a perfect crystal's. Glassy ones have 0.15 to 0.4 of it, and some lie between.", "The hybrid's gaps of these glasses can miss those of real films by about 2 eV either way. Silica's is 9.9 eV against a measured 8.9 (Afanas'ev and Stesmans, 2000)."], "quench_ps": 14.7, "partly_crystallised": false, "density_g_cm3": 5.228, "optical_permittivity_zz": 3.289, "gap_ev": {"r2scan": 4.233, "hse06": 5.269, "dielectric_dependent_pbe0": 6.524, "dielectric_dependent_pbe0_with_vibrations": 6.276}, "cations": {"Mg": {"anions_around": 4.848, "median_bond_angstrom": 2.03}, "Ta": {"anions_around": 5.857, "median_bond_angstrom": 1.988}}, "largest_force_left_ev_angstrom": 0.045, "structure_from_learned_potential": {"lattice_angstrom": [[11.217, 0.0, 0.0], [0.0, 11.217, 0.0], [0.0, 0.0, 11.217]], "sites_fractional": [["Ta", 0.8606, 0.9353, 0.6296], ["Mg", 0.1302, 0.0535, 0.7386], ["Mg", 0.5079, 0.8998, 0.0371], ["Mg", 0.0005, 0.6796, 0.578], ["Mg", 0.0695, 0.0345, 0.5007], ["O", 0.8197, 0.177, 0.2409], ["O", 0.8918, 0.31, 0.0415], ["O", 0.9088, 0.9201, 0.123], ["Mg", 0.7775, 0.4615, 0.5067], ["Ta", 0.0587, 0.9209, 0.0589], ["O", 0.4882, 0.003, 0.6179], ["O", 0.3396, 0.3557, 0.2448], ["Mg", 0.2277, 0.9708, 0.2932], ["O", 0.0699, 0.4867, 0.8632], ["O", 0.1345, 0.838, 0.1898], ["O", 0.955, 0.0919, 0.7656], ["O", 0.8974, 0.0824, 0.5365], ["O", 0.2623, 0.4011, 0.7279], ["O", 0.0821, 0.273, 0.268], ["Mg", 0.3638, 0.4856, 0.387], ["O", 0.4853, 0.5637, 0.2908], ["Mg", 0.2315, 0.8526, 0.8631], ["Mg", 0.7002, 0.1239, 0.1159], ["Mg", 0.7453, 0.8432, 0.1581], ["O", 0.6719, 0.8228, 0.9673], ["O", 0.4684, 0.5865, 0.9975], ["Ta", 0.7423, 0.391, 0.0171], ["O", 0.6621, 0.6776, 0.17], ["O", 0.6436, 0.2534, 0.9887], ["Mg", 0.4646, 0.7368, 0.3083], ["O", 0.0533, 0.8312, 0.9153], ["Mg", 0.7665, 0.6972, 0.7229], ["Mg", 0.9425, 0.4614, 0.7344], ["O", 0.4076, 0.7898, 0.1492], ["O", 0.8009, 0.471, 0.1662], ["O", 0.2134, 0.3689, 0.4475], ["O", 0.626, 0.1211, 0.4458], ["Ta", 0.3476, 0.6828, 0.0318], ["O", 0.2392, 0.592, 0.1302], ["Ta", 0.8805, 0.2144, 0.6608], ["O", 0.6161, 0.9721, 0.1595], ["Mg", 0.1654, 0.4359, 0.1621], ["O", 0.7298, 0.5225, 0.9188], ["Mg", 0.537, 0.0542, 0.3043], ["Mg", 0.993, 0.8578, 0.3126], ["O", 0.3983, 0.1919, 0.0096], ["O", 0.2386, 0.9199, 0.4631], ["O", 0.505, 0.249, 0.7246], ["O", 0.4398, 0.5765, 0.7487], ["Mg", 0.1762, 0.3524, 0.8703], ["Mg", 0.9272, 0.1789, 0.927], ["O", 0.7217, 0.9154, 0.5037], ["O", 0.0266, 0.9115, 0.6217], ["O", 0.1756, 0.1775, 0.8588], ["O", 0.0098, 0.3081, 0.6164], ["O", 0.7676, 0.575, 0.3693], ["Mg", 0.9847, 0.1251, 0.2249], ["Ta", 0.0322, 0.6464, 0.9124], ["O", 0.0434, 0.0963, 0.0555], ["O", 0.5976, 0.4311, 0.1183], ["O", 0.8495, 0.7772, 0.2886], ["O", 0.3966, 0.8141, 0.9178], ["O", 0.4804, 0.9048, 0.3778], ["O", 0.1779, 0.1332, 0.5897], ["O", 0.2148, 0.6716, 0.8988], ["Ta", 0.5268, 0.6241, 0.6137], ["Ta", 0.2338, 0.1523, 0.0188], ["O", 0.9212, 0.6406, 0.7881], ["Mg", 0.4863, 0.2971, 0.133], ["Mg", 0.9218, 0.3555, 0.2199], ["Mg", 0.7639, 0.7369, 0.431], ["O", 0.9413, 0.5182, 0.5648], ["O", 0.2229, 0.9762, 0.996], ["O", 0.2739, 0.9471, 0.7293], ["O", 0.3428, 0.1345, 0.4051], ["O", 0.452, 0.4928, 0.5366], ["O", 0.0814, 0.7401, 0.4216], ["Mg", 0.1861, 0.3007, 0.609], ["Mg", 0.262, 0.5756, 0.7522], ["Mg", 0.0215, 0.4198, 0.4375], ["Ta", 0.2462, 0.244, 0.3254], ["O", 0.0579, 0.0158, 0.3325], ["O", 0.8573, 0.3104, 0.8003], ["O", 0.1865, 0.3168, 0.0406], ["Ta", 0.718, 0.2417, 0.3706], ["O", 0.8238, 0.8611, 0.7846], ["O", 0.1705, 0.6739, 0.6385], ["O", 0.0413, 0.5139, 0.2721], ["O", 0.5942, 0.7893, 0.6881], ["O", 0.5844, 0.7149, 0.4592], ["O", 0.7307, 0.0544, 0.7114], ["O", 0.5469, 0.0074, 0.8785], ["Mg", 0.6043, 0.1547, 0.6193], ["Mg", 0.5197, 0.1857, 0.881], ["Mg", 0.6328, 0.6469, 0.9965], ["Mg", 0.4447, 0.8992, 0.7643], ["O", 0.5927, 0.2054, 0.2362], ["O", 0.8672, 0.3416, 0.39], ["O", 0.636, 0.3888, 0.3748], ["O", 0.7441, 0.2755, 0.5704], ["O", 0.6816, 0.5629, 0.636], ["O", 0.3991, 0.7655, 0.5793], ["O", 0.7912, 0.063, 0.9678], ["Mg", 0.4336, 0.3972, 0.6926], ["Mg", 0.1517, 0.662, 0.2681], ["O", 0.2969, 0.6631, 0.381], ["O", 0.2495, 0.1169, 0.195], ["Mg", 0.8908, 0.6129, 0.2284], ["Ta", 0.2394, 0.7586, 0.5085], ["Mg", 0.3214, 0.0398, 0.5702], ["Ta", 0.6435, 0.5282, 0.2571], ["Ta", 0.7127, 0.9617, 0.8688], ["Ta", 0.5611, 0.8807, 0.5252], ["O", 0.9668, 0.6433, 0.0594], ["O", 0.8518, 0.7653, 0.5794]]}, "structure_after_r2scan": {"lattice_angstrom": [[11.41, -0.274, -0.622], [-0.274, 11.316, -0.068], [-0.622, -0.068, 10.923]], "sites_fractional": [["Ta", 0.8645, 0.9424, 0.6225], ["Mg", 0.1338, 0.0623, 0.7437], ["Mg", 0.5188, 0.8841, 0.0205], ["Mg", 0.9863, 0.6648, 0.4993], ["Mg", 0.0431, 0.0665, 0.4884], ["O", 0.8251, 0.1863, 0.2546], ["O", 0.8914, 0.3043, 0.0361], ["O", 0.9125, 0.9073, 0.1044], ["Mg", 0.7657, 0.4669, 0.5197], ["Ta", 0.0545, 0.9384, 0.0402], ["O", 0.4715, 0.0169, 0.6112], ["O", 0.3715, 0.35, 0.2825], ["Mg", 0.2224, 0.0012, 0.3047], ["O", 0.077, 0.463, 0.9267], ["O", 0.1495, 0.8873, 0.1721], ["O", 0.9422, 0.1015, 0.7446], ["O", 0.8741, 0.1013, 0.5163], ["O", 0.2939, 0.4374, 0.7429], ["O", 0.0726, 0.2921, 0.2413], ["Mg", 0.378, 0.4937, 0.3943], ["O", 0.4977, 0.5708, 0.298], ["Mg", 0.2152, 0.8478, 0.8474], ["Mg", 0.7059, 0.1066, 0.1096], ["Mg", 0.751, 0.8228, 0.1324], ["O", 0.6614, 0.8002, 0.9494], ["O", 0.4363, 0.5631, 0.0013], ["Ta", 0.7373, 0.3729, 0.0335], ["O", 0.6743, 0.6438, 0.1419], ["O", 0.6569, 0.2273, 0.986], ["Mg", 0.4552, 0.7408, 0.3191], ["O", 0.0624, 0.8073, 0.9288], ["Mg", 0.8452, 0.6745, 0.7021], ["Mg", 0.9588, 0.4577, 0.7706], ["O", 0.4307, 0.7821, 0.1441], ["O", 0.8039, 0.4514, 0.1893], ["O", 0.2117, 0.3715, 0.4569], ["O", 0.6183, 0.0994, 0.4526], ["Ta", 0.343, 0.6818, 0.025], ["O", 0.2103, 0.6243, 0.1063], ["Ta", 0.8978, 0.2395, 0.6366], ["O", 0.6366, 0.9512, 0.151], ["Mg", 0.0586, 0.3492, 0.065], ["O", 0.7098, 0.4867, 0.9223], ["Mg", 0.5591, 0.0204, 0.2819], ["Mg", 0.9906, 0.867, 0.2823], ["O", 0.411, 0.1746, 0.0165], ["O", 0.2551, 0.9106, 0.4573], ["O", 0.5019, 0.2584, 0.732], ["O", 0.5142, 0.5943, 0.7851], ["Mg", 0.2289, 0.3962, 0.8933], ["Mg", 0.8927, 0.1717, 0.9052], ["O", 0.7353, 0.914, 0.4844], ["O", 0.0253, 0.9449, 0.6124], ["O", 0.2047, 0.2192, 0.8407], ["O", 0.0418, 0.34, 0.6559], ["O", 0.7541, 0.5823, 0.3799], ["Mg", 0.9776, 0.1394, 0.2029], ["Ta", 0.0578, 0.6323, 0.9662], ["O", 0.031, 0.1129, 0.0329], ["O", 0.589, 0.4021, 0.1208], ["O", 0.8438, 0.7781, 0.2873], ["O", 0.3826, 0.8088, 0.9096], ["O", 0.477, 0.9124, 0.3761], ["O", 0.1672, 0.1434, 0.5941], ["O", 0.2104, 0.6603, 0.8742], ["Ta", 0.5455, 0.6479, 0.6291], ["Ta", 0.2461, 0.1612, 0.0066], ["O", 0.9285, 0.6138, 0.8484], ["Mg", 0.479, 0.2782, 0.1667], ["Mg", 0.9272, 0.3682, 0.2877], ["Mg", 0.7498, 0.751, 0.4249], ["O", 0.9214, 0.5336, 0.6044], ["O", 0.188, 0.0021, 0.9388], ["O", 0.2645, 0.9476, 0.72], ["O", 0.298, 0.1424, 0.4128], ["O", 0.4606, 0.5111, 0.5579], ["O", 0.085, 0.7523, 0.382], ["Mg", 0.21, 0.2998, 0.6507], ["Mg", 0.2794, 0.6075, 0.7209], ["Mg", 0.0401, 0.4415, 0.5087], ["Ta", 0.2379, 0.2662, 0.3238], ["O", 0.0498, 0.0319, 0.3209], ["O", 0.8628, 0.307, 0.786], ["O", 0.2235, 0.3218, 0.0544], ["Ta", 0.7244, 0.2203, 0.3875], ["O", 0.8302, 0.8569, 0.7719], ["O", 0.1477, 0.6492, 0.593], ["O", 0.007, 0.5278, 0.3511], ["O", 0.582, 0.8255, 0.6915], ["O", 0.5722, 0.7446, 0.4758], ["O", 0.7022, 0.0244, 0.6826], ["O", 0.5422, 0.994, 0.8713], ["Mg", 0.594, 0.168, 0.628], ["Mg", 0.5153, 0.1686, 0.8812], ["Mg", 0.6051, 0.6172, 0.9539], ["Mg", 0.4256, 0.8924, 0.7467], ["O", 0.6028, 0.1782, 0.2379], ["O", 0.8901, 0.3223, 0.4541], ["O", 0.6601, 0.3712, 0.3708], ["O", 0.7311, 0.2731, 0.5768], ["O", 0.6959, 0.5906, 0.6344], ["O", 0.3691, 0.7315, 0.6224], ["O", 0.78, 0.0414, 0.9471], ["Mg", 0.4628, 0.4213, 0.723], ["Mg", 0.1254, 0.629, 0.2596], ["O", 0.2969, 0.6558, 0.3713], ["O", 0.2444, 0.1307, 0.1833], ["Mg", 0.8738, 0.6125, 0.2417], ["Ta", 0.2364, 0.7513, 0.4918], ["Mg", 0.3017, 0.045, 0.5721], ["Ta", 0.6373, 0.5205, 0.2493], ["Ta", 0.6961, 0.9311, 0.8415], ["Ta", 0.577, 0.9241, 0.5304], ["O", 0.9896, 0.6338, 0.115], ["O", 0.8774, 0.7726, 0.5639]]}, "run_times": ["r²SCAN and HSE06 on the channel in our DFT code, 2 runs (3 to 12 atoms): 8 to 30 s each on 16 vCPUs (AMD EPYC, Intel Xeon).", "melt, quench and vibrations of the glass with PET-MAD, 6 runs (115 atoms): 2,219 to 2,625 s each on 4 vCPUs (AMD EPYC).", "r²SCAN relaxation of the glass in our DFT code, 6 runs (115 atoms): 159 to 523 s each on 16 vCPUs (AMD EPYC).", "levels of the glass in our DFT code, once with HSE06 and twice with dielectric-dependent PBE0, 6 runs (115 atoms): 299 to 588 s each on 16 vCPUs (AMD EPYC).", "melt and quench of the film with PET-MAD, 16 runs (142 atoms): 859 to 3,323 s each on 4 vCPUs (AMD EPYC, Intel Xeon).", "relaxation of the sheet on the film with PET-MAD and D3, 16 runs (178 atoms): 377 to 754 s each on 4 vCPUs (AMD EPYC, Intel Xeon).", "r²SCAN+rVV10 relaxation of the stack in our DFT code, 16 runs (178 atoms): 63 to 123 s each on 16 vCPUs (AMD EPYC)."]}